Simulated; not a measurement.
{"material": "amorphous Mg₀.₈Ti₀.₂O₀.₈₇N₀.₂₂ on GaSb", "family": "amorphous insulators on silicon, germanium and other cubic channels", "design": {"channel": "GaSb", "host": "Mg", "guest": "Ti", "share": 0.2, "nitrogen": 0.2}, "what": "one periodic stack of amorphous Mg₀.₈Ti₀.₂O₀.₈₇N₀.₂₂ and GaSb(001), with two interfaces", "formula": "Ga48Mg73Ti18N22O88Sb40", "method": "A stack is periodic, with two abrupt interfaces on GaSb(001), and has no native oxide, interlayer, hydrogen or fixed charge. Both of the channel's faces end in Ga. The insulator has just enough extra anions to take the electrons of the faces' cut bonds. The insulator was melted and quenched between the faces by the learned potential PET-MAD, with every mass set to 25 u, under restraints that keep the channel whole, its back bonds free of anions, the anions apart and the film unpolarised. Then r²SCAN relaxed it for up to about eight steps at one k-point, with the channel's inner planes held, and lined up the two sides by the potentials at their atoms. The insulator's edges are medians over 6 cells of the glass alone, which PET-MAD quenched and r²SCAN relaxed. They are from PBE0 with 1/ε∞ of exact exchange, in one snapshot of PET-MAD's zero-point and 300 K vibrations. The channel's edges are HSE06's at r²SCAN's lattice, with the valence edge raised as spin–orbit coupling raises r²SCAN's. The code is our DFT code, but for the channel's lattice and spin–orbit shift and the glass's ε∞, which are VASP's.", "check_against_measurements": {"summary": "This method failed its check, against internal photoemission from one group on 12 channels and photoemission from seven groups on silicon. Between channels, a change in the insulator's conduction edge over the channel's valence edge was 0.68 eV off (root mean square), where 0.5 was allowed and predicting no change gives 0.70. A change of insulator was 0.69 eV off for electrons, against 0.64, and 0.87 for holes, against 0.92. Without silica, both were about twice as far off as predicting no change. Against internal photoemission, the conduction edges of insulators other than silica lay 0.5 eV too low on silicon, on average, and 0.5 eV too high on germanium. Barriers for holes were 0.7 eV too high on average, and Al₂O₃'s and HfO₂'s on silicon 0.9 to 2.3 eV too high. Nine of the alloy channels weren't compared, SiGe among them. The channel's gap, which the barrier for electrons subtracts, is unchecked, as are the density, the permittivity and the bonds.", "properties": {}}, "caveats": ["The potential feels no long-range field, and it sets where the ions near the interface end up, and so the interface's dipole. Melting eight pairs again in r²SCAN moved their mean barriers by up to 0.7 eV, and the standard errors leave that out.", "A stack has a gap if r²SCAN gives it over 0.3 eV at its one k-point. The others are averaged in, and the mean is unsound if they are the majority.", "By our own rule, a cell is partly crystallised if its cations' strongest Bragg peak is over half a perfect crystal's. Glassy ones have 0.15 to 0.4 of it, and some lie between.", "The hybrid's gaps of these glasses can miss those of real films by about 2 eV either way. Silica's is 9.9 eV against a measured 8.9 (Afanas'ev and Stesmans, 2000)."], "this_stack": {"electron_barrier_ev": 1.91, "hole_barrier_ev": 2.395, "r2scan_gap_at_one_k_point_ev": 1.041}, "mean_of_all_stacks": {"electron_barrier_ev": 1.686, "hole_barrier_ev": 2.619, "percent_with_a_gap": 100.0}, "partly_crystallised": false, "strongest_bragg_peak_of_the_cations": 0.188, "mean_atom_of_the_channel_faces": {"bonds_to_insulator_anions": 1.938, "bonds_to_insulator_cations": 0.438, "bonds_along_the_face": 0.0, "share_with_under_four_bonds": 0.062}, "largest_force_left_ev_angstrom": 0.047, "quench_ps": 14.7, "structure_from_learned_potential": {"lattice_angstrom": [[12.272, 0.0, 0.0], [0.0, 12.272, 0.0], [0.0, 0.0, 33.613]], "sites_fractional": [["Ga", 0.0495, 0.0112, 0.4589], ["Ga", 0.2348, 0.2315, 0.4613], ["Ga", 0.0469, 0.5189, 0.4605], ["Ga", 0.2113, 0.7272, 0.4658], ["Ga", 0.5433, 0.0172, 0.4479], ["Ga", 0.7226, 0.2251, 0.4575], ["Ga", 0.5367, 0.521, 0.4546], ["Ga", 0.7316, 0.7381, 0.4556], ["Sb", 0.1329, 0.3722, 0.4116], ["Sb", 0.3777, 0.1255, 0.4138], ["Sb", 0.1335, 0.8675, 0.4102], ["Sb", 0.3708, 0.6259, 0.4175], ["Sb", 0.6335, 0.3745, 0.409], ["Sb", 0.8836, 0.1197, 0.418], ["Sb", 0.6361, 0.8707, 0.4044], ["Sb", 0.8829, 0.6205, 0.4158], ["Ga", 0.9966, 0.2494, 0.3674], ["Ga", 0.2541, 0.0017, 0.3658], ["Ga", 0.9967, 0.7485, 0.3666], ["Ga", 0.2558, 0.5026, 0.3665], ["Ga", 0.4988, 0.2512, 0.366], ["Ga", 0.761, 0.0062, 0.3649], ["Ga", 0.493, 0.7461, 0.3661], ["Ga", 0.7584, 0.5041, 0.3658], ["Sb", 0.125, 0.125, 0.3195], ["Sb", 0.375, 0.375, 0.3195], ["Sb", 0.125, 0.625, 0.3195], ["Sb", 0.375, 0.875, 0.3195], ["Sb", 0.625, 0.125, 0.3195], ["Sb", 0.875, 0.375, 0.3195], ["Sb", 0.625, 0.625, 0.3195], ["Sb", 0.875, 0.875, 0.3195], ["Ga", 0.0, 0.0, 0.2738], ["Ga", 0.25, 0.25, 0.2738], ["Ga", 0.0, 0.5, 0.2738], ["Ga", 0.25, 0.75, 0.2738], ["Ga", 0.5, 0.0, 0.2738], ["Ga", 0.75, 0.25, 0.2738], ["Ga", 0.5, 0.5, 0.2738], ["Ga", 0.75, 0.75, 0.2738], ["Sb", 0.125, 0.375, 0.2282], ["Sb", 0.375, 0.125, 0.2282], ["Sb", 0.125, 0.875, 0.2282], ["Sb", 0.375, 0.625, 0.2282], ["Sb", 0.625, 0.375, 0.2282], ["Sb", 0.875, 0.125, 0.2282], ["Sb", 0.625, 0.875, 0.2282], ["Sb", 0.875, 0.625, 0.2282], ["Ga", 0.0, 0.25, 0.1826], ["Ga", 0.25, 0.0, 0.1826], ["Ga", 0.0, 0.75, 0.1826], ["Ga", 0.25, 0.5, 0.1826], ["Ga", 0.5, 0.25, 0.1826], ["Ga", 0.75, 0.0, 0.1826], ["Ga", 0.5, 0.75, 0.1826], ["Ga", 0.75, 0.5, 0.1826], ["Sb", 0.125, 0.125, 0.1369], ["Sb", 0.375, 0.375, 0.1369], ["Sb", 0.125, 0.625, 0.1369], ["Sb", 0.375, 0.875, 0.1369], ["Sb", 0.625, 0.125, 0.1369], ["Sb", 0.875, 0.375, 0.1369], ["Sb", 0.625, 0.625, 0.1369], ["Sb", 0.875, 0.875, 0.1369], ["Ga", 0.9908, 0.0088, 0.0915], ["Ga", 0.2405, 0.2572, 0.0942], ["Ga", 0.9971, 0.5047, 0.0909], ["Ga", 0.2459, 0.7567, 0.0888], ["Ga", 0.5015, 0.9976, 0.0939], ["Ga", 0.736, 0.2634, 0.093], ["Ga", 0.4947, 0.5116, 0.0886], ["Ga", 0.7541, 0.7451, 0.0879], ["Sb", 0.1105, 0.3676, 0.0467], ["Sb", 0.3749, 0.1323, 0.0557], ["Sb", 0.1354, 0.9117, 0.0467], ["Sb", 0.3777, 0.6455, 0.0389], ["Sb", 0.6372, 0.3989, 0.0434], ["Sb", 0.8471, 0.1315, 0.0482], ["Sb", 0.6173, 0.8821, 0.0434], ["Sb", 0.8933, 0.6334, 0.0382], ["Ga", 0.9548, 0.2611, 0.0012], ["Ga", 0.2815, 0.0368, 0.9963], ["Ga", 0.0088, 0.8044, 0.9996], ["Ga", 0.2495, 0.4934, 0.0098], ["Ga", 0.5042, 0.2513, 0.0146], ["Ga", 0.6876, 0.0508, 0.999], ["Ga", 0.4731, 0.826, 0.9878], ["Ga", 0.8022, 0.4793, 0.9897], ["O", 0.1385, 0.124, 0.4809], ["O", 0.0403, 0.5591, 0.5839], ["O", 0.0608, 0.6115, 0.8001], ["N", 0.2487, 0.4454, 0.9585], ["Mg", 0.6972, 0.6172, 0.5267], ["Mg", 0.2379, 0.7153, 0.8682], ["Mg", 0.2417, 0.7836, 0.7273], ["Mg", 0.9751, 0.8054, 0.9154], ["Mg", 0.2512, 0.9609, 0.7798], ["Mg", 0.4933, 0.5339, 0.5753], ["Mg", 0.5815, 0.5432, 0.6861], ["O", 0.8851, 0.5858, 0.8648], ["N", 0.3214, 0.4308, 0.6622], ["O", 0.2273, 0.129, 0.7687], ["Mg", 0.7718, 0.5048, 0.5919], ["Mg", 0.3347, 0.0278, 0.9177], ["O", 0.9, 0.374, 0.9689], ["O", 0.3719, 0.9568, 0.6345], ["Mg", 0.874, 0.3981, 0.5308], ["O", 0.8711, 0.0736, 0.7697], ["Mg", 0.1901, 0.2927, 0.757], ["O", 0.8126, 0.7759, 0.8986], ["Mg", 0.5787, 0.9663, 0.9182], ["O", 0.1789, 0.1883, 0.6793], ["O", 0.6671, 0.261, 0.6583], ["N", 0.8767, 0.5884, 0.714], ["O", 0.8651, 0.378, 0.5935], ["O", 0.8849, 0.9224, 0.597], ["O", 0.8554, 0.219, 0.8946], ["O", 0.3891, 0.0765, 0.5459], ["O", 0.846, 0.5597, 0.5378], ["Ti", 0.3009, 0.3656, 0.6112], ["N", 0.443, 0.135, 0.7144], ["Mg", 0.353, 0.4497, 0.5175], ["O", 0.7306, 0.5353, 0.9477], ["N", 0.2626, 0.9, 0.8889], ["N", 0.052, 0.7682, 0.8621], ["Mg", 0.3727, 0.9393, 0.5178], ["Ti", 0.8482, 0.4713, 0.8277], ["Mg", 0.1127, 0.3294, 0.5325], ["Mg", 0.8869, 0.7351, 0.8452], ["O", 0.8188, 0.8187, 0.8045], ["Mg", 0.3111, 0.059, 0.5966], ["Mg", 0.1163, 0.6686, 0.6161], ["Mg", 0.8405, 0.2578, 0.6382], ["Mg", 0.7453, 0.832, 0.9473], ["Mg", 0.5914, 0.1411, 0.6873], ["Mg", 0.8922, 0.021, 0.9513], ["N", 0.0997, 0.6393, 0.4916], ["O", 0.5208, 0.4302, 0.8052], ["O", 0.3361, 0.5293, 0.7915], ["O", 0.6205, 0.9698, 0.5645], ["Mg", 0.019, 0.001, 0.6193], ["Mg", 0.0172, 0.4103, 0.6071], ["O", 0.2129, 0.6178, 0.6562], ["Mg", 0.6011, 0.2944, 0.8009], ["O", 0.5683, 0.8105, 0.9429], ["O", 0.0171, 0.4411, 0.6631], ["O", 0.9897, 0.1722, 0.6371], ["O", 0.5605, 0.223, 0.5579], ["Mg", 0.0144, 0.8238, 0.6879], ["O", 0.9779, 0.2238, 0.5378], ["O", 0.0801, 0.9508, 0.8026], ["O", 0.3987, 0.7194, 0.8551], ["Mg", 0.0781, 0.0913, 0.5345], ["N", 0.1459, 0.0729, 0.5882], ["Ti", 0.5181, 0.2121, 0.9373], ["O", 0.8345, 0.0044, 0.8498], ["Ti", 0.2684, 0.3014, 0.9368], ["O", 0.0125, 0.0229, 0.9007], ["Mg", 0.1616, 0.3873, 0.869], ["O", 0.6138, 0.3159, 0.9158], ["O", 0.7165, 0.0568, 0.7085], ["O", 0.615, 0.0391, 0.6404], ["O", 0.0266, 0.9489, 0.5105], ["O", 0.7269, 0.994, 0.9474], ["O", 0.3443, 0.3138, 0.7452], ["O", 0.8991, 0.3936, 0.7829], ["Mg", 0.7654, 0.6211, 0.9005], ["Mg", 0.0462, 0.5887, 0.8579], ["O", 0.6239, 0.8296, 0.6369], ["Mg", 0.7083, 0.9032, 0.8398], ["Mg", 0.1133, 0.8295, 0.5375], ["O", 0.8703, 0.2873, 0.7008], ["Ti", 0.5113, 0.9174, 0.7687], ["O", 0.4979, 0.4319, 0.496], ["Ti", 0.6643, 0.9284, 0.6811], ["Ti", 0.7871, 0.6986, 0.6886], ["Mg", 0.7381, 0.5462, 0.7457], ["Mg", 0.8794, 0.8908, 0.5294], ["Mg", 0.3993, 0.2334, 0.5575], ["Ti", 0.7154, 0.2683, 0.8773], ["O", 0.1016, 0.798, 0.9543], ["Mg", 0.1008, 0.1344, 0.9332], ["N", 0.6609, 0.6802, 0.7162], ["O", 0.0131, 0.444, 0.5096], ["O", 0.2106, 0.7707, 0.5877], ["N", 0.2529, 0.1319, 0.953], ["N", 0.8118, 0.8543, 0.7011], ["O", 0.9762, 0.1479, 0.9666], ["Mg", 0.1825, 0.5113, 0.7872], ["O", 0.1841, 0.3614, 0.8117], ["Ti", 0.9249, 0.1074, 0.8664], ["Mg", 0.4413, 0.4564, 0.753], ["N", 0.2627, 0.8136, 0.5085], ["Ti", 0.3796, 0.1623, 0.764], ["Mg", 0.3378, 0.2544, 0.6841], ["O", 0.1131, 0.4766, 0.7356], ["Mg", 0.9621, 0.34, 0.913], ["Mg", 0.6057, 0.3549, 0.53], ["O", 0.0352, 0.2532, 0.7523], ["N", 0.5837, 0.1503, 0.9806], ["Mg", 0.4028, 0.983, 0.691], ["Mg", 0.8682, 0.0093, 0.7155], ["N", 0.4112, 0.998, 0.7995], ["O", 0.6202, 0.6005, 0.8801], ["Mg", 0.8661, 0.2404, 0.76], ["Mg", 0.7112, 0.3183, 0.7091], ["Ti", 0.3263, 0.7402, 0.5516], ["Mg", 0.9135, 0.9467, 0.8015], ["O", 0.4332, 0.8371, 0.5626], ["O", 0.824, 0.0463, 0.5279], ["Mg", 0.5552, 0.0792, 0.5292], ["Mg", 0.4077, 0.8765, 0.8471], ["N", 0.7336, 0.3914, 0.8496], ["Mg", 0.7479, 0.0019, 0.5943], ["O", 0.004, 0.1675, 0.8283], ["Mg", 0.5966, 0.481, 0.921], ["O", 0.9718, 0.7528, 0.5522], ["O", 0.2605, 0.3151, 0.5072], ["O", 0.4521, 0.2213, 0.809], ["Mg", 0.1125, 0.9249, 0.8615], ["Mg", 0.3782, 0.6795, 0.7995], ["O", 0.6327, 0.4436, 0.7246], ["Mg", 0.0199, 0.6181, 0.744], ["O", 0.3694, 0.5998, 0.543], ["N", 0.5431, 0.9066, 0.7121], ["O", 0.4407, 0.5764, 0.7136], ["Mg", 0.9644, 0.4133, 0.7211], ["Mg", 0.7114, 0.0847, 0.7673], ["O", 0.7796, 0.161, 0.5943], ["O", 0.1171, 0.9099, 0.6552], ["Mg", 0.515, 0.9296, 0.6067], ["Mg", 0.7249, 0.8074, 0.7571], ["O", 0.3514, 0.7505, 0.6844], ["Mg", 0.0271, 0.3213, 0.8098], ["O", 0.6431, 0.4855, 0.5602], ["Mg", 0.165, 0.0254, 0.6933], ["O", 0.7022, 0.2397, 0.7609], ["Mg", 0.3698, 0.3803, 0.8239], ["O", 0.5133, 0.9407, 0.4934], ["Mg", 0.0177, 0.1996, 0.6946], ["Ti", 0.1447, 0.1972, 0.6202], ["O", 0.5628, 0.9287, 0.863], ["O", 0.7618, 0.2889, 0.5106], ["O", 0.0197, 0.044, 0.7139], ["Mg", 0.2637, 0.8389, 0.6415], ["N", 0.5047, 0.6009, 0.634], ["O", 0.2581, 0.7881, 0.7895], ["N", 0.7718, 0.6374, 0.6313], ["O", 0.6143, 0.7061, 0.5643], ["N", 0.1532, 0.3355, 0.5925], ["Ti", 0.8362, 0.1791, 0.5436], ["O", 0.4217, 0.2914, 0.9665], ["O", 0.9959, 0.411, 0.8594], ["O", 0.4761, 0.0949, 0.9043], ["Ti", 0.3651, 0.5886, 0.6652], ["Mg", 0.8891, 0.7646, 0.605], ["N", 0.3252, 0.219, 0.6186], ["Mg", 0.0564, 0.0974, 0.772], ["O", 0.8998, 0.8648, 0.9674], ["O", 0.2964, 0.6918, 0.9268], ["Ti", 0.3124, 0.5181, 0.915], ["Mg", 0.6012, 0.8435, 0.5302], ["Mg", 0.4963, 0.6877, 0.9005], ["O", 0.753, 0.7962, 0.5065], ["O", 0.4538, 0.5462, 0.927], ["O", 0.1966, 0.5531, 0.8752], ["Mg", 0.9305, 0.5699, 0.6568], ["O", 0.2717, 0.9401, 0.7216], ["O", 0.7556, 0.5673, 0.8017], ["O", 0.4011, 0.3964, 0.5706], ["Ti", 0.9942, 0.607, 0.5356], ["N", 0.3236, 0.3681, 0.8914], ["Mg", 0.5077, 0.0897, 0.8416], ["Mg", 0.1658, 0.4786, 0.6805], ["O", 0.617, 0.1299, 0.4754], ["O", 0.6353, 0.6257, 0.4736], ["Mg", 0.6221, 0.525, 0.8304], ["Mg", 0.0988, 0.7737, 0.7965], ["Mg", 0.4961, 0.7376, 0.7147], ["Ti", 0.6251, 0.6913, 0.6174], ["O", 0.4927, 0.7714, 0.7749], ["O", 0.0821, 0.7619, 0.7351], ["O", 0.9872, 0.7152, 0.6462], ["Ti", 0.2475, 0.8242, 0.9385], ["N", 0.3521, 0.9108, 0.9703], ["O", 0.117, 0.2868, 0.9149], ["Mg", 0.6245, 0.1911, 0.6091], ["O", 0.6484, 0.1761, 0.844], ["O", 0.653, 0.9457, 0.7854]]}, "structure_after_r2scan": {"lattice_angstrom": [[12.272, 0.0, 0.0], [0.0, 12.272, 0.0], [0.0, 0.0, 33.613]], "sites_fractional": [["Ga", 0.0483, 0.0017, 0.4571], ["Ga", 0.2351, 0.2203, 0.4594], ["Ga", 0.0462, 0.505, 0.4582], ["Ga", 0.2109, 0.7149, 0.4649], ["Ga", 0.5438, 0.0076, 0.4462], ["Ga", 0.7236, 0.2149, 0.4564], ["Ga", 0.5368, 0.5104, 0.4536], ["Ga", 0.7327, 0.7273, 0.4542], ["Sb", 0.1365, 0.3646, 0.4098], ["Sb", 0.3795, 0.1181, 0.413], ["Sb", 0.1352, 0.8594, 0.4095], ["Sb", 0.3724, 0.6198, 0.4176], ["Sb", 0.6362, 0.3676, 0.4082], ["Sb", 0.8849, 0.1146, 0.4171], ["Sb", 0.6395, 0.8639, 0.4032], ["Sb", 0.884, 0.6125, 0.415], ["Ga", 0.9956, 0.2474, 0.3669], ["Ga", 0.2521, 0.9984, 0.3656], ["Ga", 0.9948, 0.746, 0.3662], ["Ga", 0.2561, 0.5012, 0.366], ["Ga", 0.4975, 0.2492, 0.3658], ["Ga", 0.7608, 0.0048, 0.3644], ["Ga", 0.4915, 0.744, 0.3661], ["Ga", 0.7568, 0.5017, 0.3652], ["Sb", 0.125, 0.125, 0.3195], ["Sb", 0.375, 0.375, 0.3195], ["Sb", 0.125, 0.625, 0.3195], ["Sb", 0.375, 0.875, 0.3195], ["Sb", 0.625, 0.125, 0.3195], ["Sb", 0.875, 0.375, 0.3195], ["Sb", 0.625, 0.625, 0.3195], ["Sb", 0.875, 0.875, 0.3195], ["Ga", 0.0, 0.0, 0.2738], ["Ga", 0.25, 0.25, 0.2738], ["Ga", 0.0, 0.5, 0.2738], ["Ga", 0.25, 0.75, 0.2738], ["Ga", 0.5, 0.0, 0.2738], ["Ga", 0.75, 0.25, 0.2738], ["Ga", 0.5, 0.5, 0.2738], ["Ga", 0.75, 0.75, 0.2738], ["Sb", 0.125, 0.375, 0.2282], ["Sb", 0.375, 0.125, 0.2282], ["Sb", 0.125, 0.875, 0.2282], ["Sb", 0.375, 0.625, 0.2282], ["Sb", 0.625, 0.375, 0.2282], ["Sb", 0.875, 0.125, 0.2282], ["Sb", 0.625, 0.875, 0.2282], ["Sb", 0.875, 0.625, 0.2282], ["Ga", 0.0, 0.25, 0.1826], ["Ga", 0.25, 0.0, 0.1826], ["Ga", 0.0, 0.75, 0.1826], ["Ga", 0.25, 0.5, 0.1826], ["Ga", 0.5, 0.25, 0.1826], ["Ga", 0.75, 0.0, 0.1826], ["Ga", 0.5, 0.75, 0.1826], ["Ga", 0.75, 0.5, 0.1826], ["Sb", 0.125, 0.125, 0.1369], ["Sb", 0.375, 0.375, 0.1369], ["Sb", 0.125, 0.625, 0.1369], ["Sb", 0.375, 0.875, 0.1369], ["Sb", 0.625, 0.125, 0.1369], ["Sb", 0.875, 0.375, 0.1369], ["Sb", 0.625, 0.625, 0.1369], ["Sb", 0.875, 0.875, 0.1369], ["Ga", 0.9912, 0.0079, 0.091], ["Ga", 0.2414, 0.2559, 0.0937], ["Ga", 0.9973, 0.504, 0.0903], ["Ga", 0.2463, 0.7567, 0.0884], ["Ga", 0.5018, 0.997, 0.0938], ["Ga", 0.7369, 0.2619, 0.0927], ["Ga", 0.4963, 0.5111, 0.0879], ["Ga", 0.7541, 0.7447, 0.0871], ["Sb", 0.1086, 0.3631, 0.0457], ["Sb", 0.3732, 0.1278, 0.0544], ["Sb", 0.1362, 0.9108, 0.0454], ["Sb", 0.3764, 0.6427, 0.0374], ["Sb", 0.6369, 0.3949, 0.0422], ["Sb", 0.8447, 0.1262, 0.0474], ["Sb", 0.6149, 0.878, 0.0427], ["Sb", 0.8912, 0.6299, 0.0368], ["Ga", 0.9549, 0.2543, 0.0006], ["Ga", 0.283, 0.0291, 0.9946], ["Ga", 0.0083, 0.7994, 0.9994], ["Ga", 0.2475, 0.4891, 0.0086], ["Ga", 0.506, 0.2452, 0.0139], ["Ga", 0.6866, 0.0427, 0.9977], ["Ga", 0.4721, 0.8138, 0.9869], ["Ga", 0.8003, 0.4706, 0.9892], ["O", 0.137, 0.1148, 0.4785], ["O", 0.0477, 0.543, 0.58], ["O", 0.0602, 0.5974, 0.7992], ["N", 0.248, 0.4386, 0.9575], ["Mg", 0.6997, 0.6033, 0.5249], ["Mg", 0.2347, 0.7061, 0.8681], ["Mg", 0.2413, 0.7681, 0.7273], ["Mg", 0.9748, 0.794, 0.9155], ["Mg", 0.2509, 0.9463, 0.7787], ["Mg", 0.4917, 0.5179, 0.5736], ["Mg", 0.5826, 0.5265, 0.6841], ["O", 0.8824, 0.5733, 0.8633], ["N", 0.3213, 0.4133, 0.6607], ["O", 0.2271, 0.1135, 0.7673], ["Mg", 0.7718, 0.4893, 0.5902], ["Mg", 0.334, 0.0188, 0.9161], ["O", 0.8993, 0.3667, 0.9681], ["O", 0.3725, 0.9391, 0.6329], ["Mg", 0.8768, 0.3829, 0.5295], ["O", 0.8697, 0.0575, 0.7682], ["Mg", 0.1906, 0.2771, 0.7568], ["O", 0.8126, 0.7632, 0.8989], ["Mg", 0.577, 0.9554, 0.9177], ["O", 0.1793, 0.1696, 0.6768], ["O", 0.6686, 0.2446, 0.6561], ["N", 0.8765, 0.5739, 0.7125], ["O", 0.867, 0.3638, 0.5918], ["O", 0.8841, 0.9075, 0.594], ["O", 0.853, 0.2085, 0.8937], ["O", 0.39, 0.0615, 0.5442], ["O", 0.8481, 0.5455, 0.5362], ["Ti", 0.2999, 0.3483, 0.6099], ["N", 0.4433, 0.1193, 0.7133], ["Mg", 0.3521, 0.4362, 0.5157], ["O", 0.7291, 0.5227, 0.9464], ["N", 0.2619, 0.8893, 0.8877], ["N", 0.0505, 0.7566, 0.8615], ["Mg", 0.3744, 0.9256, 0.5155], ["Ti", 0.8476, 0.459, 0.8259], ["Mg", 0.1129, 0.316, 0.5303], ["Mg", 0.8862, 0.7246, 0.8457], ["O", 0.8185, 0.8059, 0.804], ["Mg", 0.311, 0.0413, 0.5949], ["Mg", 0.1174, 0.6537, 0.6134], ["Mg", 0.8425, 0.241, 0.636], ["Mg", 0.745, 0.8228, 0.947], ["Mg", 0.5924, 0.1258, 0.6858], ["Mg", 0.8906, 0.0142, 0.9512], ["N", 0.0992, 0.6253, 0.4885], ["O", 0.5199, 0.4145, 0.8034], ["O", 0.3352, 0.5164, 0.7898], ["O", 0.622, 0.9564, 0.5629], ["Mg", 0.018, 0.9854, 0.6181], ["Mg", 0.0194, 0.3975, 0.6055], ["O", 0.215, 0.5997, 0.6524], ["Mg", 0.601, 0.2789, 0.7989], ["O", 0.568, 0.7993, 0.942], ["O", 0.0183, 0.4285, 0.6613], ["O", 0.99, 0.1547, 0.6354], ["O", 0.5609, 0.2093, 0.5562], ["Mg", 0.0136, 0.8059, 0.6861], ["O", 0.9765, 0.2105, 0.5358], ["O", 0.0792, 0.9377, 0.8019], ["O", 0.3972, 0.7084, 0.8549], ["Mg", 0.0772, 0.0797, 0.5324], ["N", 0.1454, 0.0555, 0.5858], ["Ti", 0.5132, 0.203, 0.9366], ["O", 0.8336, 0.9929, 0.8492], ["Ti", 0.2668, 0.294, 0.9364], ["O", 0.0136, 0.0164, 0.8993], ["Mg", 0.16, 0.3772, 0.8683], ["O", 0.6078, 0.3057, 0.9135], ["O", 0.7163, 0.0393, 0.7066], ["O", 0.6148, 0.0227, 0.6391], ["O", 0.0273, 0.9378, 0.5085], ["O", 0.7252, 0.9852, 0.946], ["O", 0.3431, 0.2985, 0.7436], ["O", 0.8978, 0.3797, 0.7811], ["Mg", 0.764, 0.6088, 0.8996], ["Mg", 0.0443, 0.5775, 0.857], ["O", 0.6261, 0.8149, 0.6349], ["Mg", 0.7065, 0.8931, 0.8386], ["Mg", 0.1152, 0.8228, 0.5372], ["O", 0.8721, 0.2716, 0.6989], ["Ti", 0.5103, 0.9003, 0.7675], ["O", 0.4979, 0.4192, 0.4944], ["Ti", 0.6628, 0.9109, 0.6803], ["Ti", 0.7855, 0.6826, 0.6873], ["Mg", 0.7383, 0.5294, 0.7442], ["Mg", 0.8792, 0.8799, 0.5277], ["Mg", 0.3999, 0.2179, 0.5563], ["Ti", 0.7122, 0.2566, 0.8761], ["O", 0.1013, 0.7924, 0.9539], ["Mg", 0.1004, 0.1267, 0.9328], ["N", 0.6589, 0.6641, 0.7141], ["O", 0.0138, 0.4286, 0.5066], ["O", 0.2129, 0.758, 0.5865], ["N", 0.2545, 0.1249, 0.9512], ["N", 0.812, 0.8378, 0.6991], ["O", 0.9759, 0.1404, 0.9662], ["Mg", 0.1818, 0.4975, 0.7862], ["O", 0.1844, 0.3476, 0.8109], ["Ti", 0.9229, 0.0974, 0.8654], ["Mg", 0.4386, 0.4413, 0.7516], ["N", 0.2629, 0.8019, 0.5073], ["Ti", 0.3795, 0.1464, 0.7625], ["Mg", 0.3365, 0.2385, 0.6829], ["O", 0.1131, 0.4638, 0.7341], ["Mg", 0.9588, 0.3306, 0.912], ["Mg", 0.6063, 0.3409, 0.528], ["O", 0.0361, 0.2391, 0.7507], ["N", 0.5834, 0.1431, 0.9793], ["Mg", 0.4023, 0.9679, 0.6897], ["Mg", 0.8684, 0.9919, 0.7145], ["N", 0.4117, 0.9828, 0.7977], ["O", 0.6195, 0.5865, 0.8785], ["Mg", 0.8661, 0.225, 0.7587], ["Mg", 0.7132, 0.3021, 0.707], ["Ti", 0.3272, 0.7268, 0.5501], ["Mg", 0.9129, 0.9341, 0.8014], ["O", 0.436, 0.8223, 0.5601], ["O", 0.824, 0.0347, 0.5221], ["Mg", 0.5569, 0.0652, 0.5274], ["Mg", 0.4057, 0.8653, 0.8467], ["N", 0.7337, 0.3769, 0.8472], ["Mg", 0.7452, 0.9847, 0.5954], ["O", 0.9996, 0.1557, 0.8262], ["Mg", 0.5937, 0.4703, 0.9207], ["O", 0.9765, 0.7395, 0.5504], ["O", 0.2601, 0.303, 0.5051], ["O", 0.4513, 0.206, 0.8074], ["Mg", 0.1103, 0.9136, 0.8611], ["Mg", 0.3766, 0.666, 0.7998], ["O", 0.635, 0.427, 0.722], ["Mg", 0.0183, 0.6033, 0.7434], ["O", 0.3686, 0.5864, 0.5407], ["N", 0.5406, 0.8891, 0.7105], ["O", 0.4421, 0.5583, 0.7114], ["Mg", 0.9652, 0.398, 0.7196], ["Mg", 0.7105, 0.0685, 0.7651], ["O", 0.7801, 0.1431, 0.592], ["O", 0.1163, 0.8939, 0.6537], ["Mg", 0.5153, 0.9135, 0.605], ["Mg", 0.7266, 0.7896, 0.7566], ["O", 0.3493, 0.7316, 0.6839], ["Mg", 0.0259, 0.309, 0.8087], ["O", 0.6426, 0.4715, 0.5585], ["Mg", 0.1639, 0.0081, 0.6923], ["O", 0.7014, 0.2231, 0.7587], ["Mg", 0.3689, 0.3662, 0.8229], ["O", 0.5157, 0.9289, 0.4914], ["Mg", 0.0186, 0.1828, 0.6931], ["Ti", 0.1443, 0.1792, 0.6181], ["O", 0.5616, 0.9164, 0.8622], ["O", 0.7616, 0.2771, 0.509], ["O", 0.0196, 0.0287, 0.713], ["Mg", 0.2635, 0.8221, 0.641], ["N", 0.5035, 0.5867, 0.6316], ["O", 0.2565, 0.7745, 0.789], ["N", 0.7712, 0.6216, 0.6294], ["O", 0.6189, 0.6935, 0.5625], ["N", 0.1523, 0.3168, 0.5905], ["Ti", 0.8349, 0.1636, 0.5411], ["O", 0.4196, 0.2843, 0.9662], ["O", 0.9951, 0.3993, 0.8579], ["O", 0.476, 0.085, 0.9029], ["Ti", 0.3659, 0.5719, 0.6635], ["Mg", 0.8893, 0.7493, 0.6026], ["N", 0.3254, 0.2019, 0.6167], ["Mg", 0.0558, 0.083, 0.7709], ["O", 0.8994, 0.858, 0.9665], ["O", 0.2914, 0.6825, 0.9263], ["Ti", 0.3117, 0.5104, 0.9139], ["Mg", 0.6031, 0.8305, 0.5285], ["Mg", 0.4993, 0.6781, 0.899], ["O", 0.7551, 0.7846, 0.5049], ["O", 0.4525, 0.5393, 0.9259], ["O", 0.1962, 0.5424, 0.874], ["Mg", 0.9307, 0.5564, 0.6558], ["O", 0.2722, 0.9237, 0.7203], ["O", 0.7535, 0.5532, 0.7999], ["O", 0.3983, 0.3818, 0.5689], ["Ti", 0.9964, 0.5945, 0.5332], ["N", 0.3223, 0.3575, 0.8907], ["Mg", 0.5077, 0.0768, 0.8406], ["Mg", 0.1664, 0.4646, 0.6791], ["O", 0.6151, 0.1218, 0.4732], ["O", 0.6358, 0.6155, 0.4719], ["Mg", 0.6216, 0.5085, 0.8292], ["Mg", 0.0971, 0.7599, 0.796], ["Mg", 0.4948, 0.72, 0.7139], ["Ti", 0.6257, 0.6765, 0.6154], ["O", 0.4916, 0.7546, 0.7738], ["O", 0.0818, 0.7462, 0.7336], ["O", 0.9883, 0.6992, 0.6432], ["Ti", 0.2473, 0.8164, 0.9379], ["N", 0.3545, 0.9034, 0.9684], ["O", 0.1147, 0.2791, 0.9145], ["Mg", 0.6258, 0.1752, 0.6071], ["O", 0.6484, 0.1632, 0.8424], ["O", 0.6519, 0.9299, 0.7837]]}, "definitions": "The barrier for holes is the channel's valence edge less the insulator's, and that for electrons is the insulator's conduction edge less the channel's. By our own rule, the glass's valence edge passes over one filled level for every 20 anions, which in oxides usually puts it 0.2 to 0.7 eV under the highest, and with nitrogen can put it further. Its conduction edge passes over up to as many empty levels that are spread over fewer than ten atoms.", "run_times": ["r²SCAN and HSE06 on the channel's crystal in our DFT code (8 atoms): 64 s on 16 vCPUs (AMD EPYC).", "melt, quench and vibrations of the glass with PET-MAD, 6 runs (126 atoms): 1,205 to 3,466 s each on 4 vCPUs (AMD EPYC, Intel Xeon).", "r²SCAN relaxation of the glass in our DFT code, 6 runs (126 atoms): 212 to 1,013 s each on 16 vCPUs (AMD EPYC, Intel Xeon).", "levels of the glass in our DFT code, once with HSE06 and twice with dielectric-dependent PBE0, 6 runs (126 atoms): 487 to 698 s each on 16 vCPUs (AMD EPYC, Intel Xeon).", "melt and quench of the insulator on the channel with PET-MAD, 10 runs (289 atoms): 868 to 2,065 s each on 16 vCPUs (AMD EPYC, Intel Xeon).", "r²SCAN relaxation of the stack in our DFT code, 10 runs (289 atoms): 389 to 1,651 s each on 16 vCPUs (AMD EPYC, Intel Xeon)."]}